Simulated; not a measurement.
{"formula": "YCoFeO5", "space_group": "P2_1/c", "property": "band gap", "method": {"name": "HSE06, without phonons or spin–orbit coupling", "program": "dft", "known_error": "In our tests on 44 magnetic insulators of 3d metals, HSE06 missed the measured gap, mostly an edge of absorption, by 0.7 eV on average, and was usually too wide."}, "notes": ["Whether the gap is direct is judged in the zone of the magnetic cell, which is twice as large as the crystal's primitive cell and folds its bands.", "The remaining notes are on the crystal's structure and ground state.", "r²SCAN+U can choose the wrong magnetic order, or give one to a crystal that really has none.", "With a U, an order of the d orbitals can distort a crystal far more than it really does."], "caution": "Some of these results are doubtful; see the notes after them.", "values": {"band_gap_eV": 1.91, "gap_type": "direct", "least_direct_gap_eV": 1.91, "sizes_of_the_largest_moments_within_atomic_spheres_μB": {"Fe": 3.85, "Co": 0.97}}, "structure": {"cell": {"a": 5.674, "b": 7.24, "c": 8.473, "beta": 90.16}, "sites": [["Y", "4e", 0.0017, 0.1351, 0.1698], ["Co", "4e", 0.25, 0.501, 0.9998], ["Fe", "4e", 0.4994, 0.1116, 0.8539], ["O", "4e", 0.0054, 0.1583, 0.4438], ["O", "4e", 0.241, 0.1031, 0.7027], ["O", "4e", 0.2434, 0.6036, 0.7985], ["O", "4e", 0.2664, 0.5005, 0.5002], ["O", "4e", 0.4954, 0.6478, 0.0663]], "relaxed_in": "r²SCAN+U (U = 2.3 eV on Co and 2.5 eV on Fe)", "starting_structure": "a guess, made by putting other elements into another crystal's structure, and relaxing or resizing it with learned potentials"}, "ground_state": {"method": "r²SCAN+U", "program": "dft", "energy_above_hull_meV_per_atom": 8, "band_gap_eV": 1.02, "magnetic_order": "antiferromagnetic"}, "notes_on_the_results": {"notes": ["Those differ slightly, which adds to the error of any difference between the runs, and can by itself fail a check.", "HSE06's result is from a start with the d or f orbitals filled another way.", "From the usual start a spin shrank or turned over, and the run ended 4 meV per atom higher, with no atom moved.", "The remaining notes are on the crystal's structure and ground state.", "The crystal's structure is within 0.1 Å of space group Pbam.", "The crystal's relaxation began in space group Pbam with 32 atoms in the primitive cell, and didn't keep that symmetry."]}, "run_times": {"this_property": ["HSE06 single point with band energies (64 atoms, 8 k-points, bands at 6 k-points, spin-polarised): 95 min on 32 vCPUs (AMD EPYC).", "PBEsol+U single point, 2 runs (64 atoms, 4 k-points, spin-polarised): 24 to 45 s each on 4 vCPUs (AMD EPYC).", "PBEsol+U search for the lowest filling of the orbitals (64 atoms, 4 k-points, spin-polarised, light settings): 5.4 min on 16 vCPUs (AMD EPYC).", "HSE06 single point with band energies (64 atoms, 8 k-points, bands at 6 k-points, spin-polarised): 2.5 min on 32 vCPUs (AMD EPYC).", "Together these used 54 vCPU-hours."]}}